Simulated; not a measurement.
{"formula": "CoAs2O6", "space_group": "P-31m", "property": "Bader charges", "method": {"name": "r²SCAN+U (U = 2.3 eV on Co), with Bader's analysis of the density", "program": "our DFT code", "known_error": "In our tests on over 100 crystals, our DFT code's and VASP's mean charges of an element differed by 0.01 e in the median, and by about 0.3 e at most, in perchlorates, where our DFT code's match a calculation with all the electrons."}, "notes": ["A Bader charge is not an oxidation state: in a salt it's usually smaller, and in an alloy it also counts how the atoms share the space.", "Our own script averages the atoms' charges, and gives any maximum of the density on a bond between two like atoms of a non-metal or metalloid to those atoms.", "The remaining notes are on the crystal's structure and ground state.", "In our tests on oxides, the gap in r²SCAN with a U missed measured ones by 0.5 eV on average, and was about as often too wide as too narrow.", "r²SCAN+U can choose the wrong magnetic order, or give one to a crystal that really has none."], "values": {"mean_charges_e": {"Co": 1.51, "As": 2.89, "O": -1.22}, "mean_basin_volumes_Å3": {"Co": 9.5, "As": 5.8, "O": 11.4}}, "structure": {"cell": {"a": 4.789, "c": 4.503}, "sites": [["Co", "1a", 0, 0, 0], ["As", "2d", "1/3", "2/3", 0.5], ["O", "6k", 0.3638, 0, 0.276]], "relaxed_in": "r²SCAN+U (U = 2.3 eV on Co)", "starting_structure": "a calculated one from the Materials Project"}, "ground_state": {"method": "r²SCAN+U", "program": "our DFT code", "energy_above_hull_meV_per_atom": 0, "magnetic_order": "antiferromagnetic"}, "run_times": {"this_property": ["Our DFT code, r²SCAN+U single point with Bader charges (18 atoms, 256 k-points, spin-polarised): 10 s on 16 vCPUs (AMD EPYC)."]}}